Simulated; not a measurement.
{"formula": "Sr3CrP3", "space_group": "Cmce", "property": "refractive index and optical absorption", "method": {"name": "r²SCAN+rVV10 by independent particles, moved to HSE06's gap, without excitons, local fields, phonons or spin–orbit coupling", "program": "dft", "known_error": "We have no test on magnets, and in our tests on 54 other crystals with direct gaps over 1.2 eV, it missed the refractive index measured below the gap by 3% on average."}, "notes": ["In a magnet one shift for all transitions is crude, and those within an ion's own shell, which colour many such crystals, are missing.", "HSE06 can open a false gap in a magnetic chalcogenide, pnictide or intermetallic compound of V, Cr, Fe, Co or Ni that is really a metal, or make a real gap far too wide: in one of our tests three times the measured one.", "The onsets share the error of HSE06's gap. In our tests on 44 magnetic insulators of 3d metals, HSE06 missed the measured gap, mostly an edge of absorption, by 0.7 eV on average, and was usually too wide.", "Coordinates of k are in the reciprocal axes of the conventional cell.", "The remaining notes are on the crystal's structure and ground state.", "r²SCAN puts the magnetic metals Cr, Fe and Co too low in energy beside many of their compounds, so one that has been made can seem unstable, most of all where that element is among its competing phases.", "r²SCAN+rVV10 can choose the wrong magnetic order, or give one to a crystal that really has none."], "caution": "Some of these results are doubtful; see the notes after them.", "structure": {"cell": {"a": 18.713, "b": 6.414, "c": 12.326}, "sites": [["Sr", "8f", 0, 0.1627, 0.1576], ["Sr", "16g", 0.1777, 0.1861, 0.8688], ["Cr", "8d", 0.4195, 0, 0], ["P", "8f", 0, 0.2099, 0.4038], ["P", "16g", 0.1567, 0.1935, 0.6177]], "relaxed_in": "r²SCAN+rVV10", "starting_structure": "a calculated one from the Alexandria database"}, "values": {"refractive_index_at_long_wavelengths": 3.39, "electronic_permittivity": 11.5, "refractive_index_at_589_nm": 2.68, "refractive_index_at_589_nm_by_polarisation": {"along a": 2.22, "along b": 2.92, "along c": 2.9}, "birefringence_at_long_wavelengths": 0.666, "birefringence_at_589_nm": 0.702, "abbe_number": null, "onset_of_direct_absorption_at_1_per_μm_eV": 0.74, "onset_above_band_gap_eV": 0.19, "onset_of_direct_absorption_at_10_per_μm_eV": 0.82, "direct_absorption_at_589_nm_per_μm": 10, "efficiency_of_an_ideal_solar_cell_0.5_μm_thick_by_direct_absorption_percent": 15.0}, "ground_state": {"method": "r²SCAN+rVV10", "program": "dft", "energy_above_hull_meV_per_atom": 23, "magnetic_order": "ferromagnetic"}, "notes_on_the_results": {"notes": ["Every transition is moved up by 0.32 eV, which makes the least direct gap 0.74 eV, as in HSE06. The band gap in HSE06 is 0.55 eV, and without phonons nothing is absorbed between the two.", "The transition across r²SCAN+rVV10's least direct gap, at the zone-boundary point k = (0.5, 0.5, 0.5), is weak: its Kane energy 2|p|²/m is 0.13 eV, as a mean over polarisations (0.23 along a, 0.08 along b and 0.07 along c). Several states lie at each end, and the Kane energy is summed over those at one end. The first transition at that point whose mean Kane energy is 1 eV or more lies 2.03 eV higher. But absorption is strong just above that gap, so the transition across the least direct gap doesn't describe the edge.", "The polarisations' onsets lie close together: their spread, from where one reaches 1 per μm to where all do, is 0.01 eV.", "Up to 8 eV, the mean ε₂, smoothed by 0.1 eV, has peaks of 11 at 0.9 eV, 3.6 at 1.9 eV and 9.1 at 3.5 eV.", "Light of 589 nm lies above the direct gap, so the index there is the real part of a complex one, which we haven't tested and which can change fast with the wavelength. The mean index rises by 0.2424 from 656 to 486 nm, for an Abbe number of 7.0, which doesn't count, since the crystal absorbs at or near those wavelengths.", "Sunlight (AM1.5G) offers 65.0 mA/cm² above the band gap of 0.55 eV, of which a film 500 nm thick on a mirror, with no reflection at its front, absorbs 58.1 by direct transitions. With only the radiative loss of a perfect absorber with that gap, a film's efficiency would be 15.0%.", "The remaining notes are on the crystal's structure and ground state.", "Calculated moments can open a gap as narrow as this crystal's in one that is really a metal, as r²SCAN's do in TaSe₂, though a real gap may also be wider."]}, "run_times": {"this_property": ["HSE06 single point with band energies, 4 runs (28 atoms, 12 k-points, spin-polarised): from 36 s (bands at 5 k-points) to 83 s (bands at 8 k-points) on 32 vCPUs, summing to 4.3 min.", "HSE06 single point (28 atoms, 12 k-points, spin-polarised): 43 s on 32 vCPUs (Intel Xeon).", "r²SCAN+rVV10 single point with independent-particle optics (28 atoms, 48 k-points, 337 bands, k·p interpolation between the k-points, spin-polarised): 1.9 min on 16 vCPUs (AMD EPYC).", "r²SCAN+rVV10 single point with independent-particle optics (28 atoms, 48 k-points, 1 k-point for the optics, 116 empty bands, spin-polarised): 2.1 min on 16 vCPUs (Intel Xeon).", "Together these used 3.8 vCPU-hours."]}}